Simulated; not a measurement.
{"material": "amorphous Al₇₅Ba₂₅ oxide", "family": "amorphous high-κ oxides", "design": {"base": "Al", "second": "Ba", "second_percent": 25, "third": null, "third_percent": 0, "fourth": null, "fourth_percent": 0, "nitrogen": 0}, "nominal_atomic_percent": {"Al": 31.58, "Ba": 10.53, "O": 57.89}, "method": "One cell of this glass, which learned potentials quenched from the melt and DFT then relaxed. One cell's values scatter about the glass's. Springs kept the hot anions from pairing. So fast a quench leaves more disorder than a real glass has, and the composition may really crystallise or unmix. VASP then calculated the cells in r²SCAN+rVV10 at one k-point, without spin. A cell counts as relaxed if no force is over 0.15 eV/Å. A learned potential proposes how the ions follow a strain or a field, and directions in which it slides are pinned. That can leave one cell's modulus a fifth too high. The moduli are Voigt's averages, an upper bound. Neighbours are counted within 1.32 times the cation's usual distance to its three nearest anions, and their means are over the cations. The mean bond length averages each kind of bond's median. The formation energy is from the elements' crystals and molecules, whose runs had their own cutoff and k-meshes, with no correction. The electrons' responses are plain r²SCAN's. The spectrum is of independent electrons on a finer mesh, with the empty bands raised by HSE06's shift. Tauc's line is fitted where α is 30,000 to 200,000 per cm, and no gap is given where it ends well below the cells' lowest transitions. The index is at 633 nm, from ε∞ in a finite field, with that spectrum's dispersion.", "check_against_measurements": {"summary": "Against measurements on dense films and bulk glasses of oxides and oxynitrides, this method's mean error, and its root-mean-square error in a change, were: density 1% low and 5% (45 cases); Young's modulus 18% low and 21% (29 cases); index 1% high and 3% (34 cases); dielectric constant κ 3% low and 37% (76 cases); Tauc gap 13% low and 23% (31 cases, and 1 with no value). Over amorphous materials of all sorts, they were 1% high and 2% for 50 bond lengths, and 1% high and 13% for 53 coordination numbers. No formation energy or thermal conductivity was compared.", "properties": {"density": {"bar": "met", "least_change_taken_as_resolved": "12%"}, "Young's modulus": {"bar": "missed, with an error in a change of 21% (23% among films), against a bar of 11% and 64% for predicting no change", "least_change_taken_as_resolved": "26%"}, "refractive index": {"bar": "missed, with an error in a change of 4.1% among films, against a bar of 3.5% and 19% for predicting no change", "least_change_taken_as_resolved": "7%"}, "dielectric constant κ": {"bar": "missed, with an error in a change of 37% (45% among films), against a bar of 15% and 90% for predicting no change", "least_change_taken_as_resolved": "57%"}, "Tauc gap": {"bar": "missed, with an error in a change of 23%, against a bar of 9% and 39% for predicting no change", "least_change_taken_as_resolved": "26%"}, "mean bond length": {"bar": "missed, with an error in a change of 2.7% among films, against a bar of 2% and 22% for predicting no change", "least_change_taken_as_resolved": "4%"}, "mean coordination number": {"bar": "missed, with an error in a change of 13% (15% among films), against a bar of 10% and 69% for predicting no change", "least_change_taken_as_resolved": "17%"}}}, "atoms_in_the_cell": {"Al": 32, "Ba": 10, "O": 58}, "density_g_per_cm3": 3.814, "youngs_modulus_gpa": 97.064, "mean_coordination": 5.167, "mean_bond_length_angstrom": 2.197, "formation_energy_ev_per_atom": -3.279, "bulk_modulus_gpa": 67.53, "shear_modulus_gpa": 38.504, "failures": [], "structure_from_the_learned_potential": {"cubic_cell_side_angstrom": 11.141, "positions_angstrom": {"Al": [[6.104, 7.117, 6.708], [1.462, 0.923, 0.179], [10.091, 4.607, 8.206], [8.474, 5.07, 0.025], [8.863, 7.86, 1.097], [3.016, 7.139, 6.703], [5.068, 9.415, 8.642], [10.243, 8.109, 3.927], [9.492, 3.893, 2.606], [6.437, 2.436, 6.345], [4.674, 8.444, 4.359], [5.96, 4.217, 3.709], [2.395, 10.825, 8.891], [0.027, 7.283, 6.71], [3.007, 7.569, 9.877], [11.018, 11.006, 5.03], [7.377, 6.963, 3.677], [10.99, 10.071, 7.806], [1.311, 2.05, 3.107], [4.6, 4.607, 6.446], [6.725, 10.538, 1.461], [4.779, 0.251, 10.869], [2.001, 5.504, 8.496], [9.485, 1.561, 7.037], [8.137, 5.018, 5.513], [4.045, 2.381, 1.863], [0.571, 9.199, 10.929], [0.903, 2.397, 8.845], [3.001, 4.377, 3.63], [1.813, 7.235, 3.907], [5.404, 0.384, 3.865], [6.906, 2.539, 1.26]], "Ba": [[3.155, 0.89, 5.928], [0.168, 4.277, 5.289], [7.644, 10.235, 5.631], [5.33, 7.327, 1.121], [9.586, 0.365, 2.272], [8.279, 8.87, 9.415], [2.629, 10.038, 2.309], [4.816, 3.929, 9.652], [1.078, 4.751, 0.69], [8.749, 1.92, 9.955]], "O": [[4.447, 4.632, 4.638], [8.872, 7.576, 2.877], [4.92, 3.008, 7.098], [0.562, 10.678, 0.771], [6.373, 8.632, 7.589], [7.349, 6.668, 5.459], [10.573, 2.807, 7.854], [9.892, 9.788, 4.385], [1.724, 5.542, 3.594], [6.917, 11.016, 3.136], [3.468, 4.077, 1.98], [2.961, 5.815, 10.068], [0.337, 1.901, 10.425], [4.799, 1.961, 0.287], [5.762, 2.924, 2.551], [0.92, 0.475, 3.76], [10.269, 6.987, 5.258], [4.51, 10.138, 4.56], [4.534, 7.575, 5.925], [5.68, 5.613, 7.416], [0.629, 8.192, 3.101], [7.149, 3.827, 11.14], [4.037, 1.103, 3.084], [9.64, 0.066, 8.035], [5.054, 10.216, 1.043], [9.474, 4.602, 9.79], [0.78, 10.485, 6.402], [7.881, 6.74, 0.106], [3.407, 7.773, 3.377], [3.03, 5.328, 6.968], [9.006, 4.788, 6.927], [2.274, 7.401, 8.261], [0.286, 5.755, 7.737], [8.456, 2.623, 2.081], [7.831, 9.3, 0.951], [10.23, 8.336, 0.096], [2.05, 8.294, 11.134], [2.949, 0.189, 10.524], [6.211, 8.238, 3.585], [2.133, 1.834, 1.525], [11.05, 3.041, 2.786], [0.849, 9.984, 9.28], [10.317, 8.466, 7.675], [7.813, 1.987, 7.327], [6.599, 5.614, 2.91], [9.895, 1.183, 5.411], [1.936, 1.205, 8.167], [5.734, 10.789, 9.507], [7.214, 0.878, 0.604], [5.935, 1.094, 5.38], [4.651, 8.132, 9.786], [6.811, 3.835, 5.26], [3.58, 10.011, 7.927], [9.673, 5.035, 1.306], [9.092, 4.69, 4.102], [1.672, 3.9, 9.074], [1.628, 7.45, 5.711], [2.23, 2.939, 4.311]]}}, "structure_relaxed_by_dft": {"cubic_cell_side_angstrom": 11.127, "positions_angstrom": {"Al": [[6.088, 7.125, 6.685], [1.436, 0.916, 0.174], [10.071, 4.618, 8.234], [8.479, 5.04, 0.066], [8.87, 7.84, 1.094], [3.01, 7.133, 6.683], [5.068, 9.434, 8.61], [10.218, 8.104, 3.931], [9.483, 3.891, 2.661], [6.432, 2.448, 6.327], [4.659, 8.43, 4.333], [5.968, 4.214, 3.709], [2.377, 10.813, 8.871], [0.027, 7.266, 6.701], [3.025, 7.581, 9.853], [11.022, 10.978, 5.026], [7.359, 6.969, 3.656], [10.971, 10.045, 7.798], [1.315, 2.037, 3.108], [4.593, 4.61, 6.431], [6.731, 10.505, 1.437], [4.752, 0.258, 10.841], [2.007, 5.503, 8.495], [9.494, 1.566, 7.014], [8.136, 5.048, 5.551], [4.033, 2.382, 1.851], [0.574, 9.177, 10.918], [0.89, 2.406, 8.83], [2.996, 4.383, 3.618], [1.794, 7.226, 3.89], [5.399, 0.383, 3.839], [6.897, 2.539, 1.28]], "Ba": [[3.16, 0.874, 5.915], [0.202, 4.258, 5.323], [7.623, 10.254, 5.644], [5.28, 7.283, 1.109], [9.551, 0.405, 2.315], [8.275, 8.679, 9.362], [2.623, 10.029, 2.297], [4.831, 3.937, 9.643], [1.049, 4.66, 0.655], [8.704, 1.858, 9.927]], "O": [[4.446, 4.642, 4.62], [8.857, 7.575, 2.874], [4.921, 3.012, 7.091], [0.529, 10.663, 0.768], [6.354, 8.654, 7.544], [7.335, 6.689, 5.44], [10.551, 2.831, 7.835], [9.866, 9.782, 4.398], [1.706, 5.53, 3.598], [6.907, 10.982, 3.121], [3.449, 4.073, 1.967], [2.979, 5.824, 10.063], [0.321, 1.91, 10.411], [4.787, 1.959, 0.28], [5.738, 2.925, 2.554], [0.945, 0.459, 3.763], [10.247, 6.975, 5.255], [4.516, 10.124, 4.551], [4.523, 7.566, 5.897], [5.664, 5.626, 7.406], [0.61, 8.191, 3.094], [7.153, 3.806, 0.008], [4.026, 1.089, 3.055], [9.636, 0.07, 8.0], [5.058, 10.197, 1.012], [9.517, 4.564, 9.844], [0.787, 10.43, 6.393], [7.873, 6.711, 0.113], [3.388, 7.759, 3.356], [3.022, 5.319, 6.954], [8.928, 4.894, 7.026], [2.283, 7.396, 8.247], [0.29, 5.748, 7.744], [8.417, 2.645, 2.145], [7.856, 9.288, 0.916], [10.245, 8.265, 0.079], [2.093, 8.33, 11.114], [2.923, 0.192, 10.508], [6.175, 8.218, 3.525], [2.116, 1.832, 1.515], [11.03, 3.013, 2.798], [0.839, 9.967, 9.27], [10.3, 8.439, 7.673], [7.817, 1.984, 7.284], [6.62, 5.596, 2.898], [9.937, 1.205, 5.394], [1.904, 1.202, 8.147], [5.707, 10.826, 9.467], [7.223, 0.887, 0.632], [5.927, 1.121, 5.343], [4.679, 8.134, 9.75], [6.808, 3.86, 5.269], [3.564, 10.001, 7.909], [9.658, 5.037, 1.364], [9.118, 4.651, 4.179], [1.684, 3.897, 9.076], [1.619, 7.439, 5.695], [2.24, 2.937, 4.301]]}}, "run_times": ["melt and quench on the learned potential PET-MAD-S 1.6 (with VASP's single points, to correct its pressure), 6 runs (100 to 102 atoms): 6,919 to 9,547 s each on 4 vCPUs (AMD EPYC).", "r²SCAN+rVV10 relaxation in VASP, 6 runs (100 to 102 atoms): 376 to 1,545 s each on 16 vCPUs (AMD EPYC, Intel Xeon).", "r²SCAN response to a field in VASP, 4 runs (100 to 102 atoms): 933 to 1,976 s each on 16 vCPUs (AMD EPYC).", "r²SCAN+rVV10 force constants in VASP, 4 runs (100 to 102 atoms): 624 to 834 s each on 16 vCPUs (AMD EPYC).", "r²SCAN+rVV10 elastic constants in VASP, 6 runs (100 to 102 atoms): 773 to 2,609 s each on 16 vCPUs (AMD EPYC, Intel Xeon).", "HSE06 levels in VASP, 4 runs (100 to 102 atoms): 161 to 258 s each on 16 vCPUs (AMD EPYC, Intel Xeon).", "r²SCAN optical spectrum in VASP, 4 runs (100 to 102 atoms): 402 to 875 s each on 16 vCPUs (AMD EPYC, Intel Xeon)."]}